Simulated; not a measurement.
{"what": "Modifying a surface, as before an etch: added O, on bare Pd(111)", "coverage": "9 O atoms in the cell, which is 11.4 per nm², or 3/4 for each (1×1) cell of the unreconstructed face", "series": "The coverage changes, through 1, 3, 4, 6, 9, 12 and 18 in the cell.", "method": "Plane-wave PAW DFT in our DFT code, with a smooth cutoff centred on 570 eV, a shifted 4×4 mesh, a dipole correction, and Gaussian smearing of 0.2 eV, extrapolated to zero. Slabs and gases were relaxed in r²SCAN+rVV10. RPBE and rev-vdW-DF2 are single points on the r²SCAN+rVV10 structures and lattice, and of those only rev-vdW-DF2 has dispersion. The cell keeps the untreated lattice, so a modified layer can be strained. Energies have no zero-point, thermal or spin–orbit terms, and none is a barrier. Each slab's energy had a search for lower electronic states, spin-polarised ones included. Each gas is the lowest of a few shapes, in each functional's own lowest spin, which needn't be the measured ground state.", "starting_surface": "Pd₆₀, over 78.6 Å². The slab was cut from the bulk crystal, with 5 atomic layers. The lowest 2 are held at the bulk's places.", "search": "Basin hopping with short anneals, on the learned potentials PET-MAD-XS and PET-MAD-S (1.6), which have no spin, tried 11,652 structures, with the added atoms on the surface, in its bonds and beneath it. From the lowest, 200 more were tried on another learned potential. The lowest structures on like materials, at a lower coverage (repeated at other sites) and with other added elements were also tried here, first on a learned potential. The surface's own atoms could move, but none was added or lost. A structure didn't count if a molecule had come off, if two like added atoms had bonded, if one lay among the held atoms, or if it stood over 6 Å above the starting top. DFT calculated 18 of them and relaxed 7, with PET-MAD-S choosing the optimiser's steps. The lowest in this cell needn't be the real surface's form, nor one that it can reach.", "known_errors": "This kind's check against measurements passed for structures, and missed for energies and levels. In r²SCAN+rVV10, 25 bond lengths of adatoms on metals, Si and Ge were off by a mean 1.3% (0.03 Å), and the commonest site was right in all 30 layers, though for I on Ni(100) the lowest structure was a rebuilt one, and not the measured overlayer. It overbound H, O, Cl and I on metals by a mean 12% of the bond to the free atom (0.41 eV in 14 cases, against a mark of 8%), and by 28% in the four with a halogen. On those 14, rev-vdW-DF2 erred by 12% and RPBE by 5%. They take the lowest calculated coverage, which can be below the measured one. In r²SCAN+rVV10, eight changes of a work function, ionisation energy or electron affinity were off by a mean 38% (0.51 eV, against a mark of 25%), and 11 of 12 measured signs were right. The largest error was 87% (2.6 eV), for O on diamond, where the search found a rebuilt layer that the real surface needn't have. Against nine measured enthalpies of reactions among main-group gases, the bare electronic energies were off by a mean 2% (0.16 eV) in r²SCAN+rVV10, 8% in RPBE, 5% in rev-vdW-DF2 and 2% in HSE06. Against four of tungsten's fluorides, which also lack spin–orbit coupling, r²SCAN+rVV10 overbound by a mean 7% (0.9 eV). Removal energies haven't been checked against measurements, and aren't etch rates. They can jump by several eV between coverages, with how well the hole heals. Of about 1,600 whose remaining atoms another calculation also reached, a fifth were over 10% lower with the rest in its lowest known form. RPBE's removal energies can be far below the others'. In one test each on Si, TiN and HfO₂, relaxing the slabs in RPBE at its own volume raised them by 1, 5 and 19% (up to 0.65 eV), which closed under a fifth of that difference. A second search, twice as hard and from another seed, ended over 0.05 eV a cell above or below the first in 3 of 78 plain overlayers, and in 33 of 76 rebuilt layers. Those 33 differed by a median 3% of the mean reaction energy (0.04 eV), and four by over 10%. On the same structures and one k-point, VASP differed from our DFT code by a mean 0.7% in both 173 reaction energies (0.01 eV) and 100 removal energies (0.03 eV). Lower structures can still have been missed. A rebuilt layer's shift of levels depends on the structure that its search ended in, which all the methods share. In 76 such layers a second search moved it by a mean 22% (0.24 eV) in r²SCAN+rVV10, and by up to 2 eV, with a change of sign. It moved 78 plain overlayers' shifts by a mean 4%, and seven of those by 0.05 to 0.5 eV.", "doubts": ["Some of these results are doubtful; see the notes after them."], "lowest_structure_in_r²SCAN+rVV10": "Back bonds broken in the cell: 8. Added atoms that lie beneath a neighbour: 3.", "reaction_energies_eV (negative is downhill)": [{"reaction": "1/2 O₂(g) → O(surface)", "mean_from_the_starting_surface": {"r²SCAN+rVV10": -0.98, "RPBE": -0.36, "rev-vdW-DF2": -0.91}, "methods_on_its_sign": "they agree", "mean_from_6_to_9_in_the_cell": {"r²SCAN+rVV10": -0.72, "RPBE": 0.0, "rev-vdW-DF2": -0.6}}, {"reaction": "O(g) → O(surface)", "mean_from_the_starting_surface": {"r²SCAN+rVV10": -3.82, "RPBE": -3.26, "rev-vdW-DF2": -3.99}, "methods_on_its_sign": "they agree"}, {"reaction": "H₂O(g) → O(surface) + H₂(g)", "mean_from_the_starting_surface": {"r²SCAN+rVV10": 1.5, "RPBE": 2.0, "rev-vdW-DF2": 1.51}, "methods_on_its_sign": "they agree"}], "taking_off_an_atom": {"about": "The energy to take one atom of the surface into the gas, alone or with ligands from within 5 Å. PET-MAD-S ranked up to 12 unlike atoms that have enough within that reach, mostly with only their own and the nearest others, and DFT relaxed what the easiest of those left behind. That had no further search, so each value is an upper bound on its reaction's energy in this cell. A lone atom was taken from a modified site. Bonds and moves are net changes, since a like atom can drop into the hole. Only these products were tried.", "from_this_surface": [{"leaves_as": "Pd(g)", "its_unpaired_electrons_in_r²SCAN+rVV10": 0, "energy_eV": {"r²SCAN+rVV10": 4.95, "RPBE": 3.19, "rev-vdW-DF2": 4.36}, "methods_on_the_sign": "they agree", "bonds_cut": {"Pd–Pd": 7, "Pd–O": 2}, "atoms_tried": 7, "largest_move_of_the_rest_Å": 0.78, "doubts": ["Some of these results are doubtful; see the notes after them."], "notes_on_the_results": {"doubts": ["It's magnetic in r²SCAN+rVV10 (15.3 μB over all atoms) but hardly or not at all in RPBE, so that may be r²SCAN's known excess of magnetism.", "In r²SCAN+rVV10 the program warned of: unconfirmed state.", "In RPBE the program warned of: unconfirmed state.", "In rev-vdW-DF2 the program warned of: unconfirmed state."]}}, {"leaves_as": "PdO(g)", "its_unpaired_electrons_in_r²SCAN+rVV10": 2, "energy_eV": {"r²SCAN+rVV10": 4.84, "RPBE": 2.54, "rev-vdW-DF2": 4.22}, "methods_on_the_sign": "they agree", "bonds_cut": {"Pd–Pd": 8, "Pd–O": 3}, "its_ligands": "It had 1 of its 1 ligand already.", "atoms_tried": 7, "largest_move_of_the_rest_Å": 0.31, "doubts": ["Some of these results are doubtful; see the notes after them."], "notes_on_the_results": {"doubts": ["It's magnetic in r²SCAN+rVV10 (15.5 μB over all atoms) but hardly or not at all in RPBE, so that may be r²SCAN's known excess of magnetism.", "In r²SCAN+rVV10 the program warned of: unconfirmed state.", "In RPBE the program warned of: unconfirmed state.", "In rev-vdW-DF2 the program warned of: unconfirmed state."]}}], "from_the_starting_surface": [{"leaves_as": "Pd(g)", "its_unpaired_electrons_in_r²SCAN+rVV10": 0, "energy_eV": {"r²SCAN+rVV10": 5.48, "RPBE": 3.9, "rev-vdW-DF2": 4.99}, "methods_on_the_sign": "they agree", "bonds_cut": {"Pd–Pd": 9}, "atoms_tried": 1, "largest_move_of_the_rest_Å": 0.06, "doubts": ["Some of these results are doubtful; see the notes after them."], "notes_on_the_results": {"doubts": ["It's magnetic in r²SCAN+rVV10 (23.8 μB over all atoms) but hardly or not at all in RPBE, so that may be r²SCAN's known excess of magnetism.", "In r²SCAN+rVV10 the program warned of: unconfirmed state.", "In RPBE the program warned of: unconfirmed state.", "In rev-vdW-DF2 the program warned of: unconfirmed state."]}}]}, "the_modified_layer": {"about": "All in r²SCAN+rVV10, as means over each group. For the surface's own atoms, two numbers are the values before and after the modification. Bonds are judged by distance. A back bond joins two of the starting surface's atoms, other than H and terminal groups, and counts as broken once it's 25% longer or another atom has gone into it. ICOHP (more negative for a stronger covalent bond, and not a bond energy) and the bond order ICOBI come from our DFT code's own, still provisional projection, and compare only between bonds of the same elements. Bader's charges are left out where their basins are in doubt. Löwdin's depend on the projection, and show only trends.", "added_atoms": [{"atoms": "6 O, bonded to 3 Pd", "height_over_those_Å": 1.11, "Bader_charge_e": -0.73, "Löwdin_charge_e": -0.63, "O–Pd": {"length_Å": 1.97, "range_Å": [1.9, 2.07], "ICOHP_eV": -3.16, "ICOBI": 0.44}}, {"atoms": "3 O, bonded to 4 Pd, with at least one of those over 0.6 Å above it", "height_over_those_Å": -0.24, "Bader_charge_e": -0.89, "Löwdin_charge_e": -0.73, "O–Pd": {"length_Å": 1.975, "range_Å": [1.94, 2.04], "ICOHP_eV": -2.84, "ICOBI": 0.34}}], "lowest_and_highest_added_atom_over_the_starting_top_Å": [-0.36, 1.63], "mean_distance_to_the_nearest_like_added_atom_Å": {"O": 2.68}, "the_surface's_atoms": [{"atoms": "6 Pd, bonded to 1 O of the added atoms", "rise_Å": -0.06, "Bader_charge_e": [0.0, 0.23], "change_of_Löwdin_charge_e": 0.21, "size_of_the_Hirshfeld_moment_μB": [0.4, 0.13], "back_bonds_an_atom": {"before": 10.5, "kept": 9.2, "broken": 1.3}, "kept_back_bonds": {"to": "Pd", "length_Å": [2.751, 2.748], "ICOHP_eV": [-0.89, -0.87], "ICOBI": [0.156, 0.148]}}, {"atoms": "5 Pd, bonded to 2 O of the added atoms", "rise_Å": 0.37, "Bader_charge_e": [-0.04, 0.5], "change_of_Löwdin_charge_e": 0.46, "size_of_the_Hirshfeld_moment_μB": [0.35, 0.01], "back_bonds_an_atom": {"before": 9.0, "kept": 8.6, "broken": 0.4}, "kept_back_bonds": {"to": "Pd", "length_Å": [2.754, 2.833], "ICOHP_eV": [-0.92, -0.61], "ICOBI": [0.172, 0.122]}}, {"atoms": "2 Pd, bonded to 3 O of the added atoms", "rise_Å": 0.63, "Bader_charge_e": [-0.04, 0.72], "change_of_Löwdin_charge_e": 0.64, "size_of_the_Hirshfeld_moment_μB": [0.35, 0], "back_bonds_an_atom": {"before": 9.0, "kept": 8.0, "broken": 1.0}, "kept_back_bonds": {"to": "Pd", "length_Å": [2.753, 2.893], "ICOHP_eV": [-0.92, -0.46], "ICOBI": [0.173, 0.097]}}, {"atoms": "2 Pd, bonded to 4 O of the added atoms", "rise_Å": 0.76, "Bader_charge_e": [-0.04, 0.94], "change_of_Löwdin_charge_e": 0.81, "size_of_the_Hirshfeld_moment_μB": [0.35, 0.01], "back_bonds_an_atom": {"before": 9.0, "kept": 7.0, "broken": 2.0}, "kept_back_bonds": {"to": "Pd", "length_Å": [2.752, 2.928], "ICOHP_eV": [-0.94, -0.26], "ICOBI": [0.176, 0.055]}}], "broken_back_bonds_in_the_cell": 8, "the_cell's_net_and_summed_absolute_moments_μB": {"before": [24.22, 24.2], "after": [15.79, 15.8], "note": "9.2 of that last sum lies on the held atoms at the slab's back, and not in the modified layer."}}, "levels_eV": {"work_function_before_and_after": {"r²SCAN+rVV10": [5.26, 6.36], "RPBE": [5.03, 5.96], "rev-vdW-DF2": [5.5, 6.39]}, "its_change": {"r²SCAN+rVV10": 1.1, "RPBE": 0.93, "rev-vdW-DF2": 0.89}}, "other_structures": {"others_that_r²SCAN+rVV10_relaxed_to_within_0.01_to_0.2_eV_a_cell": 2, "some_with_other_sites_or_bonds (which needn't be the next lowest)": [{"r²SCAN+rVV10_energy_above_this_one_eV_a_cell": 2.61, "added_atoms": "6 O bonded to 3 Pd, in an fcc hollow; 3 O bonded to 3 Pd, in an hcp hollow. Broken bonds of the surface's own: 0."}]}, "structure": {"about": "Relaxed in r²SCAN+rVV10, in Cartesian Å, and without its 36 deepest atoms.", "cell": [[9.529, 0.0, 0.0], [-4.765, 8.253, 0.0], [0.0, 0.0, 28.0]], "added": ["O 9.30 0.40 12.61", "O -0.03 5.18 12.55", "O 5.06 2.62 12.55", "O 2.34 1.76 12.52", "O 2.07 7.11 12.52", "O 7.31 3.85 12.30", "O 5.55 6.89 10.68", "O 3.30 5.48 10.62", "O -1.63 8.14 10.62"], "others": ["Pd 3.87 7.01 11.73", "Pd 1.52 0.15 11.73", "Pd 1.62 5.30 11.61", "Pd 4.13 1.25 11.61", "Pd -0.80 6.64 11.53", "Pd 4.18 4.01 11.53", "Pd 6.45 5.34 11.44", "Pd -0.65 3.94 11.13", "Pd 6.45 2.53 11.13", "Pd 1.73 2.78 10.96", "Pd 1.49 8.14 10.95", "Pd 8.75 1.35 10.94", "Pd -1.59 5.48 8.86", "Pd 5.58 4.12 8.86", "Pd 0.82 4.09 8.84", "Pd 5.57 1.34 8.84", "Pd 7.95 2.73 8.83", "Pd 3.25 2.74 8.77", "Pd 0.77 6.81 8.77", "Pd 0.83 1.36 8.72", "Pd 3.17 8.22 8.72", "Pd 5.56 6.88 8.65", "Pd 3.17 5.48 8.63", "Pd -1.56 8.25 8.63"]}, "notes_on_the_results": {"doubts": ["It's magnetic in r²SCAN+rVV10 (15.8 μB over all atoms) but hardly or not at all in RPBE, so that may be r²SCAN's known excess of magnetism.", "In r²SCAN+rVV10 the program warned of: unconfirmed state.", "In RPBE the program warned of: unconfirmed state.", "In rev-vdW-DF2 the program warned of: unconfirmed state.", "Of the starting surface: It's magnetic in r²SCAN+rVV10 (24.2 μB over all atoms) but hardly or not at all in RPBE, so that may be r²SCAN's known excess of magnetism."]}, "run_times": ["r²SCAN+rVV10 relaxation of the starting surface in our DFT code, with other functionals' single points (60 atoms): 1,795 s on 16 vCPUs (AMD EPYC).", "r²SCAN+rVV10 relaxations of a gas in our DFT code, with other functionals' single points, 6 runs (1 to 3 atoms): 29 to 807 s each on 8 vCPUs (AMD EPYC).", "relaxations with the treatment undone, on the learned potential PET-MAD-S (1.6): 27 s on 32 vCPUs (Intel Xeon).", "r²SCAN+rVV10 relaxations of the surfaces that products leave behind, in our DFT code, with other functionals' single points, 2 runs (59 to 68 atoms): 1,076 to 2,762 s each on 32 vCPUs (AMD EPYC).", "basin hopping on the learned potentials PET-MAD-XS and PET-MAD-S (1.6), 2 runs (69 atoms): 1,247 to 1,977 s each on 16 vCPUs (AMD EPYC).", "random changes to structures, with no calculation: 6 s on 4 vCPUs (AMD EPYC).", "relaxations with a learned potential, and not DFT, 4 runs (69 atoms): 1 to 22 s each on one shared H100.", "r²SCAN+rVV10 relaxations of a coverage's candidates in our DFT code, with other functionals' single points (69 atoms): 8,491 s on 32 vCPUs (Intel Xeon)."]}